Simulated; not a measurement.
{"formula": "Cu2PdF8", "space_group": "C2/m", "property": "Bader charges", "method": {"name": "r²SCAN+U+rVV10 (U = 3 eV on Cu), with Bader's analysis of the density", "program": "our DFT code", "known_error": "In our tests on over 100 crystals, our DFT code's and VASP's mean charges of an element differed by 0.01 e in the median, and by about 0.3 e at most, in perchlorates, where our DFT code's match a calculation with all the electrons."}, "notes": ["Sites are numbered by element in the order of the structure's list, and are given only where an element's atoms differ by 0.05 e or more.", "A Bader charge is not an oxidation state: in a salt it's usually smaller, and in an alloy it also counts how the atoms share the space.", "Our own script averages the atoms' charges, and gives any maximum of the density on a bond between two like atoms of a non-metal or metalloid to those atoms.", "The remaining notes are on the crystal's structure and ground state.", "In our tests on five chlorides and bromides, the gap in r²SCAN with a U was up to 1.5 eV too narrow. We have tested no fluoride, whose gap may be several eV too narrow.", "r²SCAN+U+rVV10 can choose the wrong magnetic order, or give one to a crystal that really has none.", "Where Cu is beyond divalent, the gap and the moments can be false: r²SCAN with a U gave both to LaCuO₃, whose films are paramagnetic metals (Wang et al., arXiv:2504.07369, 2025)."], "structure": {"cell": {"a": 7.915, "b": 7.081, "c": 4.833, "beta": 102.77}, "sites": [["Cu", "4i", 0.3234, 0, 0.526], ["Pd", "2a", 0, 0, 0], ["F", "4i", 0.1856, 0, 0.8037], ["F", "4i", 0.4475, 0, 0.2426], ["F", "8j", 0.1306, 0.1744, 0.2703]], "relaxed_in": "r²SCAN+U+rVV10 (U = 3 eV on Cu)", "starting_structure": "a calculated one from the Alexandria database"}, "values": {"mean_charges_e": {"Cu": 1.46, "Pd": 1.91, "F": -0.61}, "charges_of_unlike_sites_e": {"F1": -0.6, "F2": -0.65, "F3": -0.58}, "mean_basin_volumes_Å3": {"Cu": 9.1, "Pd": 10.7, "F": 12.9}}, "ground_state": {"method": "r²SCAN+U+rVV10", "program": "our DFT code", "energy_above_hull_meV_per_atom": 89, "magnetic_order": "antiferromagnetic"}, "notes_on_the_results": {"notes": ["The remaining notes are on the crystal's structure and ground state.", "Another structure of this formula, one built by analogy with a form of PdAu₂F₈, in space group P2_1/c, lies 53 meV per atom below the crystal."]}, "run_times": {"this_property": ["Our DFT code, r²SCAN+U+rVV10 single point with Bader charges (22 atoms, 162 k-points, spin-polarised): 40 s on 16 vCPUs (AMD EPYC)."]}}